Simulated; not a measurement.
{"formula": "Rb3Pm3PaS8", "space_group": "R-3m", "property": "Bader charges", "method": {"name": "r²SCAN+rVV10, with Bader's analysis of the density", "program": "our DFT code", "known_error": "In our tests on ten compounds of lanthanides with 4f in the core, our DFT code's charge on the lanthanide was 0.03 to 0.08 e higher than VASP's, and no other element's differed by more."}, "notes": ["Sites are numbered by element in the order of the structure's list, and are given only where an element's atoms differ by 0.05 e or more.", "A Bader charge is not an oxidation state: in a salt it's usually smaller, and in an alloy it also counts how the atoms share the space.", "Our own script averages the atoms' charges, and gives any maximum of the density on a bond between two like atoms of a non-metal or metalloid to those atoms.", "The values leave out spin–orbit coupling.", "The remaining notes are on the crystal's structure and ground state.", "Few compounds of Pa have been made, so a missing competing phase is likelier than usual.", "Pm is calculated as trivalent, with its 4f electrons held in the core, so their moment and levels are left out. Its PAW file is pslibrary's, regenerated with an added f projector that was set by agreement with VASP.", "A partly filled 5f shell has several states in r²SCAN, and a calculation can end in one that is up to 0.1 eV per atom above the lowest, with another gap and another ranking of the magnetic orders.", "r²SCAN puts the filled 5f levels of protactinium too high and the empty ones too low, so the real gap may be much wider than r²SCAN's.", "The ground state's values with spin–orbit coupling are our DFT code's without it, plus the changes that VASP finds in r²SCAN, since our DFT code can't add it with our PAW files that hold 4f electrons in the core.", "r²SCAN+rVV10 can choose the wrong magnetic order, or give one to a crystal that really has none."], "caution": "The crystal's structure or ground state is in some doubt; see the notes after the results.", "structure": {"cell": {"a": 8.255, "c": 23.136}, "sites": [["Rb", "9d", 0.5, 0, 0.5], ["Pm", "9e", 0.5, 0, 0], ["Pa", "3a", 0, 0, 0], ["S", "6c", 0, 0, 0.2677], ["S", "18h", 0.162, 0.838, 0.064]], "relaxed_in": "r²SCAN+rVV10", "starting_structure": "a calculated one from the Alexandria database"}, "values": {"mean_charges_e": {"Rb": 0.81, "Pm": 1.96, "Pa": 2.23, "S": -1.32}, "charges_of_unlike_sites_e": {"S1": -1.37, "S2": -1.3}, "mean_basin_volumes_Å3": {"Rb": 28.4, "Pm": 18.7, "Pa": 20.2, "S": 34.5}}, "ground_state": {"method": "r²SCAN+rVV10", "program": "our DFT code", "energy_above_hull_meV_per_atom": 13, "magnetic_order_without_4f_moments": "ferromagnetic", "kind_of_order_is_decided_in_this_method": false}, "notes_on_the_results": {"notes": ["The basins leave out 4% of the cell, where the density is under 0.001 electrons per bohr³.", "The remaining notes are on the crystal's structure and ground state.", "The ground state's moments on protactinium are the spins alone, without the orbital moments that spin–orbit coupling brings. The real moments on protactinium, and their order, may be quite different, or they may vanish.", "The magnetic order is undecided, since the lowest states are too close to rank with confidence. The spins lie 8.3 Å or more apart and hardly couple, so they would be paramagnetic at all but the lowest temperatures.", "The gap depends on the order: in r²SCAN+rVV10 and on the same k-points, another state, with opposed spins and no net moment, has a gap that is 0.06 eV wider.", "The ground state's band edges weren't searched for again with spin–orbit coupling, so its gap with that may be too wide."]}, "run_times": {"this_property": ["Our DFT code, r²SCAN+rVV10 single point with Bader charges (15 atoms, 128 k-points, spin-polarised): 26 s on 16 vCPUs (Intel Xeon)."]}}